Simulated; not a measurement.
{"formula": "BaSeF6", "space_group": "R-3m", "property": "electronic permittivity and Born charges", "method": {"name": "HSE06 perturbation theory, with the ions held, on the structure from r²SCAN", "program": "dft", "known_error": "In our tests of HSE06 on 19 crystals without moments, the electronic permittivity was typically 2% from the measured one, and at worst 35% too low."}, "notes": ["The indices and the reflectance, at normal incidence, hold well below the gap and above the vibrations, and the polarisability is by Clausius and Mossotti's relation. A single permittivity is a mean over directions, and the single index and the reflectance follow from the mean electronic permittivity. The principal indices are listed lowest first, and the birefringence is their spread.", "Tensors have x along a and y in the plane of a and b, and a Born tensor is that of the atom at its site's listed position, with a row for each direction of the field.", "The remaining notes are on the crystal's structure and ground state.", "The gap of a halide in r²SCAN is typically 25 to 35% too narrow, by our tests."], "caution": "Some of these results are doubtful; see the notes after them.", "values": {"electronic_permittivity": 2.65, "refractive_index": 1.63, "principal_refractive_indices": [1.608, 1.608, 1.662], "birefringence": 0.054, "reflectance_below_the_gap": 0.057, "electronic_polarisability_Å3_per_formula_unit": 10.1, "electronic_permittivity_tensor": [[2.59, 0, 0], [0, 2.59, 0], [0, 0, 2.76]], "born_charges_e": [{"site": "Ba", "mean": 2.89, "tensor": [[2.87, 0, 0], [0, 2.87, 0], [0, 0, 2.92]]}, {"site": "Se", "mean": 4.85, "tensor": [[4.47, 0, 0], [0, 4.47, 0], [0, 0, 5.6]]}, {"site": "F", "mean": -1.29, "tensor": [[-1.61, 0.67, -0.84], [0.67, -0.83, 0.49], [-0.83, 0.48, -1.42]]}]}, "structure": {"cell": {"a": 7.506, "c": 7.316}, "sites": [["Ba", "3a", 0, 0, 0], ["Se", "3b", 0, 0, 0.5], ["F", "18h", 0.1176, 0.8824, 0.6639]], "relaxed_in": "r²SCAN", "starting_structure": "a calculated one from the Alexandria database"}, "ground_state": {"method": "r²SCAN", "program": "dft", "energy_above_hull_meV_per_atom": 44, "magnetic_order": "none"}, "notes_on_the_results": {"notes": ["The structure's stability wasn't tested in HSE06. In r²SCAN a vibration at Γ is imaginary, at 124i cm⁻¹."]}, "run_times": {"this_property": ["HSE06 single point (8 atoms, 3×3×3 k-mesh): 9 s on 16 vCPUs (Intel Xeon).", "HSE06 DFPT permittivity and Born charges with their ground state (8 atoms, 3×3×3 k-mesh, further k-points of its own for the field's response): 20 s on 16 vCPUs (Intel Xeon).", "Together these used 7.7 vCPU-minutes."]}}